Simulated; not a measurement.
{"formula": "SrIn2O4", "space_group": "Pnma", "property": "point defect", "of": {"defect": "Sn on In's site", "site": ["In", "4c", 0.0812, 0.25, 0.8939]}, "method": {"name": "HSE06 supercell at one k-point, with the atoms relaxed from where r²SCAN left them after a search in PBEsol, and corrected for its size, with r²SCAN's changes of energy in a larger supercell of 168 atoms", "program": "VASP 6.6.1, with our DFT code for the band gap and the permittivities, and pydefect 0.10.1 for the correction", "known_error": "Twenty donors' levels were 0.13 eV from measured ones on average, but the eight deeper than 0.1 eV were 0.3 off and the worst 1.2; those tests had no larger supercell and no relaxation in the hybrid."}, "notes": ["Only the nearest neighbours are listed, so longer bonds may be left out. An element's sites are numbered in the order in which the structure lists them.", "The remaining notes are on the crystal's structure and ground state.", "The gap in r²SCAN is typically 20 to 30% too narrow, by our tests."], "caution": "Some of these results are doubtful; see the notes after them.", "values": {"host_band_gap_eV": 3.48, "stable_charges": [1, 0], "further_charges_may_be_stable": true, "transition_levels": [{"charges": "+1/0", "above_valence_band_eV": 3.46, "below_conduction_band_eV": 0.02, "kind": "shallow donor"}]}, "structure": {"cell": {"a": 9.85, "b": 3.276, "c": 11.531}, "sites": [["Sr", "4c", 0.2442, 0.25, 0.1526], ["In", "4c", 0.0695, 0.25, 0.3887], ["In", "4c", 0.0812, 0.25, 0.8939], ["O", "4c", 0.0805, 0.25, 0.5745], ["O", "4c", 0.2933, 0.25, 0.8334], ["O", "4c", 0.3792, 0.25, 0.5211], ["O", "4c", 0.4773, 0.25, 0.2828]], "relaxed_in": "r²SCAN", "starting_structure": "a measured one from the Crystallography Open Database"}, "ground_state": {"method": "r²SCAN", "program": "our DFT code", "energy_above_hull_meV_per_atom": 0, "magnetic_order": "none"}, "notes_on_the_results": {"notes": ["Charges from +1 to −1 were calculated, in a supercell of 84 atoms whose images lie 9.8 Å apart. There, at one mean-value k-point, away from Γ, VASP relaxed 33 defect structures with PBEsol, and then, with r²SCAN, the best at each charge that the defect held. A relaxation stops, often at its first step in the second functional, once it is predicted to gain under 4 meV more in the first or 8 meV in the second, and that gain is counted. One that runs out of steps may have up to 50 meV left. The size correction (after Kumagai and Oba) uses a static permittivity of 12.5 to 14.5 by axis. Each of two sites of In had its own search through the charges. The numbers here are for the site In2, on which the defect costs least in r²SCAN, to within 0.05 eV, at a charge of +1.", "VASP then relaxed the perfect cell and two of the defect's structures in HSE06, on the same lattice. The perfect cell's atoms moved by up to 0.01 Å, which gained 0.02 eV, and the defect's structures were given the same moves beforehand. The valence-band top is the perfect cell's highest level, moved by r²SCAN's step from its k-point to the true top. The gap of 3.48 eV is HSE06's by our DFT code on r²SCAN's structure, plus the 0.02 eV by which relaxing widened it at the cell's k-point.", "With r²SCAN, VASP also relaxed the states that are stable or nearly so in a larger supercell, of 168 atoms whose images lie 13.9 Å apart, and corrected them likewise. That changed their energies by 0.00 eV at +1. HSE06 wasn't run in that cell, and its energies at those charges are given the same changes.", "As the Fermi level rises through the gap, the defect's charge goes from +1 to 0. (+1/0) is shallow: no deeper state of its electron was found, and a hydrogen-like model with a calculated band mass of 0.27 free-electron masses binds it by roughly 0.021 eV. No negative state was found to be stable in the gap.", "Counting from the valence-band top, the study from r²SCAN's energies, in HSE06's gap of 3.46 eV on r²SCAN's structure, has (+1/0) shallow, about 0.021 eV from the conduction-band bottom by a hydrogen-like model.", "At a charge of +1, it has 6 O at 2.07 to 2.12 Å, where In had 6 O at 2.15 to 2.23 Å.", "In HSE06 some of the charge is in a band at a charge of 0, so that state is left out.", "The defect's own relaxation in HSE06 gained 0.00 eV at +1.", "At a charge of −1 the extra electrons spread widely from each of the search's usual starting structures that settled in PBEsol, whose conduction band lies too low. So four distorted starting structures were relaxed again at a k-point where that band lies 1.25 eV higher. None gave a settled structure with those electrons localised in the gap. A DX centre isn't ruled out.", "The levels on the other site are only for information, and are from r²SCAN's energies in the first supercell, counted from HSE06's valence-band top. On In1 it costs 0.21 eV more in mid-gap, and has (+1/0) shallow, about 0.021 eV from the conduction-band bottom by a hydrogen-like model.", "These further numbers aren't settled. A state at a charge of 0 isn't counted, since some of the charge is in a band. If it is counted, then by HSE06's own states, at +1 and 0, (+1/0) lies 0.42 eV inside the conduction band. The energy of so spread an electron depends on the cell. At its one k-point, the perfect crystal's lowest empty level lies 0.75 eV above the conduction-band bottom, and the electron gains up to 0.12 eV by exchange with itself.", "A shallow level's depth isn't the hybrid's own, since the model takes its mass and permittivity from the study in r²SCAN. HSE06 often makes so wide a gap too narrow, by a few tenths of an eV or, in the widest, by over 2 eV, so levels may lie further from one edge or both than is given, and one just inside the true gap may be missed."]}, "run_times": {"this_property": ["Our DFT code, r²SCAN single point (28 atoms, 24 k-points): 14 s on 4 vCPUs (Intel Xeon 6975P-C).", "Our DFT code, HSE06 single point with band energies (28 atoms, 24 k-points, bands at 7 k-points): 2.5 min on 16 vCPUs (AMD EPYC).", "Our DFT code, r²SCAN single point with band energies (28 atoms, 81 k-points, bands at 4 k-points): 41 s on 4 vCPUs (Intel Xeon Platinum 8259CL).", "Our DFT code, r²SCAN DFPT Γ-point phonons, permittivity and Born charges with their ground state (28 atoms, 48 k-points, further k-points of its own for the field's response): 22 min on 4 vCPUs (Intel Xeon Platinum 8259CL).", "pydefect, finite-size charge corrections, 38 runs: 2 to 8 s each on 4 vCPUs, summing to 2.5 min.", "Its runs, timed or not, include those on the perfect crystal, and the semilocal search for the defect's structures."]}}